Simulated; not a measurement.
{"film": "amorphous MgSiO₃", "guest": "Zn", "charge": "+2", "method": "Plane-wave PAW DFT in our DFT code, at Γ, in fixed periodic cells with one added atom of the guest. Many starts were proposed by a learned potential, and r²SCAN found every structure here, with a cutoff of 330 eV, coarse grids and a held total spin. Energies are single points at those structures, with a free spin and the program's search for lower electronic states, in r²SCAN, r²SCAN+rVV10 and PBEsol at 570 eV, and in HSE06 and DD-PBE0 at 510 eV. (The cutoffs are smooth, and the program's warnings quote their upper ends, 10% higher.) Another method may prefer another site, spin or path than r²SCAN's. DD-PBE0 is PBE0 with 1/ε∞ of exact exchange, here 0.4. A full shell with a wide gap was tested for a magnetic state only in r²SCAN. There is no spin–orbit coupling, and no thermal or zero-point term. A cell's highest filled and lowest empty Kohn–Sham levels are given where they lie at the guest, shifted for its images, which can put them outside the gap.", "cells": "The film is modelled by 5 periodic cells, with no surface, which were chosen from 8 for a low energy and a wide gap. They were quenched from the melt, with springs to keep hot anions from pairing: 5 by the learned potential NEP89, under 1 GPa, at a median of about 9 K/ps. The learned potential PET-MAD-S 1.6 then annealed each briefly and kept whichever of 210 or more local disturbances lowered it, and r²SCAN+rVV10 relaxed it to zero stress. This record uses 2 of them.", "check_against_measurements": "This film and charge haven't been checked. In the method's main check, which it missed, singly charged ions' barriers in SiO₂ and As₂Se₃ were about a quarter too low. Six looser comparisons were from 56% too low to 31% too high, and four disputed or doubtful measurements were missed by factors of 2 to 9.", "known_errors": "Cells' barriers scatter by a median 21% of their mean. A missed chain leaves a barrier too high, and a missed site too low. Searched twice as hard from another seed, 11 barriers under 2.8 eV moved by a mean of 7% (37% at worst). Higher ones are usually too high: 11 moved by a mean of 12% (39% at worst), mostly downwards. The RPA, at r²SCAN's structures, differed from 113 full shells' barriers by a mean of 4%, and VASP's r²SCAN from 14 barriers by 1%. In cells four times as large, 9 barriers at charge +1 moved by a mean of 1.4%, and 3 other saddles weren't found again. Real films have rarer and deeper traps, and other defects, than a few small cells do.", "film_alone": {"atoms_in_a_cell": {"Mg": 22, "O": 66, "Si": 22}, "density_g_per_cm3": 2.81, "r²SCAN_permittivity_at_Γ_as_a_median_of_three_cells": {"static": 7.14, "optical": 2.53}, "gap_at_Γ_eV": {"r²SCAN": 4.49, "r²SCAN+rVV10": 4.39, "PBEsol": 3.8, "HSE06": 5.57, "DD-PBE0": 7.84}}, "definitions": "A cell's barrier is the highest top on the lowest chain of hops found that takes the guest from its lowest site to a site at least 10 Å away, and counts from the lowest site. The search, in r²SCAN, pulled the guest from the low sites in many directions, ran elastic bands between some of them, converged the saddles that mattered, and relaxed to both sides of each. The other methods were run only at the first site and r²SCAN's one or two highest tops, so they can miss their own highest. It's that atom's own barrier, with no field and no other defect. The charge is the whole cell's, and the barrier has no correction for its images. The film's strain energy is that of its atoms as they stand, with the guest taken away, over the untouched film. Its lasting change compares the last site with the first, each emptied and relaxed. Two of the film's atoms count as bonded up to 0.33 Å over their covalent radii's sum, unless both are Si, Ge, B or P and they share two or more N, O or C neighbours. A bond is listed as broken or made only if their distance also changes by over 0.5 Å, and a metal's contacts with metals, Si or Ge aren't listed.", "this_charge's_mean_energy_over_the_stablest_at_mid-gap_eV": {"r²SCAN": 0.0, "HSE06": 0.0}, "mean_barrier_eV": {"r²SCAN": 2.65, "r²SCAN+rVV10": 2.64, "PBEsol": 2.45, "HSE06": 2.59, "DD-PBE0": 2.69}, "methods_spread_percent_of_r²SCAN's": 9, "methods_agree_on_the_cells'_order": true, "rates": {"about": "log₁₀ of the rate a second of such a move, from each method's mean barrier, with an assumed prefactor of 10¹³ a second, no field, and the film and the charge unchanged. An error of 0.2 eV is 1.5 powers of ten at 400 °C.", "100 °C": {"r²SCAN": -22.8, "r²SCAN+rVV10": -22.7, "PBEsol": -20.1, "HSE06": -22.0, "DD-PBE0": -23.3, "r²SCAN's_slowest_and_fastest_cells": [-25.7, -19.9]}, "400 °C": {"r²SCAN": -6.8, "r²SCAN+rVV10": -6.8, "PBEsol": -5.3, "HSE06": -6.4, "DD-PBE0": -7.1, "r²SCAN's_slowest_and_fastest_cells": [-8.5, -5.2]}}, "by_cell": {"cell 1": {"search": "209 pulls and 11 bands met 115 sites and 27 converged saddles, in 10,460 force calls, of which the last 4,161 gained little or nothing.", "barrier_eV": {"r²SCAN": 2.43, "r²SCAN+rVV10": 2.42, "PBEsol": 2.28, "HSE06": 2.39, "DD-PBE0": 2.5}, "r²SCAN": {"lowest_site": {"film's_bonds_changed": {"broken": {"Mg–O": 8}, "made": {"Mg–O": 7}}, "neighbours_Å": "O 1.93, O 1.97, O 2.04, O 2.07, O 2.22", "guest's_Bader_charge_e": 1.36, "cell's_moment_μB": 0, "film's_strain_energy_eV": 3.12, "atoms_within_3.6_Å_of_the_guest_xyz": "O 0.46 0.21 -1.86; O 1.25 -0.70 1.35; O 0.90 1.79 0.37; O -2.04 -0.06 -0.38; O -0.84 -1.97 0.56; Si -0.36 2.48 1.11; Si -2.27 -1.64 -0.18; Mg -0.43 2.03 -1.99; O -0.84 1.52 2.33; Mg -0.33 -0.56 2.91; O -1.43 2.64 -0.17; Si 1.48 -0.85 -2.52; Mg 2.16 -2.36 0.45; Si 2.61 -0.01 1.97; O 2.04 -2.04 -1.59; Mg -3.20 1.46 -0.27; O -2.06 -2.43 -1.60"}, "highest_top": {"distance_from_the_lowest_site_Å": 6.9, "film's_bonds_changed_since_then": {"broken": {"Mg–O": 10}, "made": {"Mg–O": 12}}, "neighbours_Å": "O 1.88, O 1.88, O 2.07", "guest's_Bader_charge_e": 1.3, "cell's_moment_μB": 0, "lowest_empty_level": {"over_the_film's_valence_edge_eV": 2.79, "share_on_the_guest": 0.35}, "film's_strain_energy_eV": 3.5, "atoms_within_3.6_Å_of_the_guest_xyz": "O -1.53 -0.60 0.91; O 1.04 -1.08 -1.14; O -0.55 1.46 -1.37; Mg -0.96 0.55 2.46; Si -1.94 -1.88 -0.06; O -1.72 -1.45 -1.62; Si 2.31 -0.20 -1.55; O 0.87 0.16 2.69; Mg -1.22 0.06 -2.73; O -1.83 1.99 1.28; Si 0.80 2.33 -1.79; O 3.05 0.28 -0.23; O 1.82 1.19 -2.33; O -1.03 -3.19 0.23; Mg 0.76 -3.16 -0.90; O 1.35 3.15 -0.54; Mg -2.18 2.58 -0.88"}, "hops": [{"top_eV": 2.36, "neighbours_at_the_top_Å": "O 2.02, O 2.08, O 2.12, O 2.15, O 2.26", "next_site_eV": 0.02, "neighbours_there_Å": "O 1.88, O 1.95, O 1.98", "guest_moves_Å": 3.3, "film's_largest_move_Å": 2.8, "lesser_sites_passed": 3}, {"top_eV": 0.2, "neighbours_at_the_top_Å": "O 1.95, O 1.98, O 1.99", "next_site_eV": 0.0, "neighbours_there_Å": "O 1.99, O 2.01, O 2.05, O 2.12", "guest_moves_Å": 0.7, "film's_largest_move_Å": 1.0}, {"top_eV": 0.72, "neighbours_at_the_top_Å": "O 1.96, O 2.02, O 2.03, O 2.34", "next_site_eV": 0.49, "neighbours_there_Å": "O 1.96, O 2.04, O 2.05, O 2.23", "guest_moves_Å": 0.7, "film's_largest_move_Å": 1.8}, {"top_eV": 2.43, "neighbours_at_the_top_Å": "O 1.88, O 1.88, O 2.07", "next_site_eV": 1.8, "neighbours_there_Å": "O 1.88, O 1.91, O 1.93, O 2.12", "guest_moves_Å": 4.0, "film's_largest_move_Å": 1.5, "lesser_sites_passed": 5}, {"top_eV": 2.14, "neighbours_at_the_top_Å": "O 1.89, O 1.91, O 1.94, O 2.15", "next_site_eV": 1.51, "neighbours_there_Å": "O 1.82, O 1.94, O 1.97, O 2.04", "guest_moves_Å": 1.9, "film's_largest_move_Å": 1.8, "lesser_sites_passed": 2}, {"top_eV": 1.94, "neighbours_at_the_top_Å": "O 1.79, O 1.85, O 2.08", "next_site_eV": 1.41, "neighbours_there_Å": "O 1.91, O 1.99, O 2.01, O 2.05", "guest_moves_Å": 2.0, "film's_largest_move_Å": 1.1, "lesser_sites_passed": 1}], "film's_bonds_changed_at_the_end": {"broken": {"Mg–O": 11}, "made": {"Mg–O": 13}}, "lasting_change_in_the_film_eV": 1.03}}, "cell 2": {"search": "5 paths that a learned potential proposed, 1236 pulls (21 of them drawing together atoms of the film that had lost a bond) and 36 bands met 334 sites and 83 converged saddles, in 48,925 force calls, of which the last 5,926 gained little or nothing.", "barrier_eV": {"r²SCAN": 2.87, "r²SCAN+rVV10": 2.86, "PBEsol": 2.62, "HSE06": 2.78, "DD-PBE0": 2.89}, "r²SCAN": {"lowest_site": {"film's_bonds_changed": {"broken": {"Mg–O": 22, "Si–O": 1}, "made": {"Mg–O": 21, "Si–O": 1}}, "neighbours_Å": "O 1.83, O 1.86, O 1.91", "guest's_Bader_charge_e": 1.36, "cell's_moment_μB": 0, "film's_strain_energy_eV": 3.26, "atoms_within_3.6_Å_of_the_guest_xyz": "O 0.30 0.50 1.74; O 0.25 1.18 -1.41; O -0.62 -1.63 -0.78; Mg -1.57 -0.71 -2.36; Si 1.77 0.25 2.39; O -2.74 1.12 -0.93; Si -0.81 -3.02 0.04; O -1.28 -2.53 1.52; O 2.27 -1.27 2.01; O 0.57 -1.11 -3.07; Si 1.16 2.28 -2.12"}, "highest_top": {"distance_from_the_lowest_site_Å": 4.1, "film's_bonds_changed_since_then": {"broken": {"Mg–O": 8}, "made": {"Mg–O": 7, "Si–O": 1}}, "neighbours_Å": "O 1.82, O 1.83, O 2.03", "guest's_Bader_charge_e": 1.35, "cell's_moment_μB": 0, "film's_strain_energy_eV": 3.9, "atoms_within_3.6_Å_of_the_guest_xyz": "O -0.84 -1.54 -0.49; O 1.80 0.27 0.25; O -1.22 1.54 0.48; O -1.49 0.67 -1.91; Si -2.43 1.25 -0.66; Si -2.04 -1.19 -1.59; Mg 1.96 2.12 -0.27; Mg 0.21 -3.17 -0.11; Si 3.03 -0.68 0.71; O -3.15 -0.19 -0.48; O 0.76 2.53 -1.83; O 0.83 2.93 1.27; Si -0.81 3.07 1.05; O 2.29 0.08 -2.71"}, "hops": [{"top_eV": 2.69, "top_is": "the highest point of a pull or a band, as no saddle converged", "neighbours_at_the_top_Å": "O 1.88, O 1.93, O 1.99", "next_site_eV": 1.8, "neighbours_there_Å": "O 1.97, O 1.97, O 2.08, O 2.09", "guest_moves_Å": 3.3, "film's_largest_move_Å": 1.4, "lesser_sites_passed": 1}, {"top_eV": 2.87, "neighbours_at_the_top_Å": "O 1.82, O 1.83, O 2.03", "next_site_eV": 1.94, "neighbours_there_Å": "O 1.96, O 1.99, O 2.00, O 2.08", "guest_moves_Å": 2.8, "film's_largest_move_Å": 1.5}, {"top_eV": 2.68, "top_is": "the highest point of a pull or a band, as no saddle converged", "neighbours_at_the_top_Å": "O 1.92, O 1.97, O 2.15, O 2.24", "next_site_eV": 0.38, "neighbours_there_Å": "O 1.89, O 1.93, O 1.96, O 2.17", "guest_moves_Å": 3.6, "film's_largest_move_Å": 3.9, "lesser_sites_passed": 10}, {"top_eV": 2.71, "neighbours_at_the_top_Å": "O 1.82, O 1.83", "next_site_eV": 0.64, "neighbours_there_Å": "O 1.89, O 1.91, O 2.06, O 2.14", "guest_moves_Å": 2.8, "film's_largest_move_Å": 3.1, "lesser_sites_passed": 8}, {"top_eV": 1.46, "neighbours_at_the_top_Å": "O 1.89, O 1.93, O 2.21, O 2.44", "next_site_eV": 0.43, "neighbours_there_Å": "O 1.91, O 1.96, O 1.99, O 2.31, O 2.33", "guest_moves_Å": 2.8, "film's_largest_move_Å": 0.8, "lesser_sites_passed": 1}, {"top_eV": 1.96, "neighbours_at_the_top_Å": "O 1.84, O 1.95, O 1.97", "next_site_eV": 1.06, "neighbours_there_Å": "O 1.96, O 1.98, O 2.08, O 2.18, O 2.38", "guest_moves_Å": 3.8, "film's_largest_move_Å": 1.8, "lesser_sites_passed": 2}], "film's_bonds_changed_at_the_end": {"broken": {"Mg–O": 13}, "made": {"Mg–O": 9}}, "lasting_change_in_the_film_eV": -0.05}}}, "doubts": ["Some of these results are doubtful; see the notes after them."], "notes_on_the_results": {"doubts": ["In cell 1 the guest leaves the film damaged, so a lower way probably exists, which may be a collective one."]}, "run_times": ["further relaxations at one charge, in r²SCAN at the searches' cutoff, in our DFT code, 2 runs (111 atoms): 755 to 2,047 s each on 8 vCPUs (AMD EPYC, Intel Xeon).", "a stretch of the search for hops, in r²SCAN at the searches' cutoff, in our DFT code, 5 runs (111 atoms): 5 to 8,347 s each on 16 vCPUs (AMD EPYC, Intel Xeon, Intel Xeon 6975P-C).", "bands that could complete a lower chain, in r²SCAN at the searches' cutoff, in our DFT code, 3 runs (111 atoms): 40 to 58 s each on one H100.", "a stretch of the search for hops, in r²SCAN at the searches' cutoff, in our DFT code, 3 runs (111 atoms): 396 to 2,812 s each on one H100.", "single points in r²SCAN, with the search for lower states, in our DFT code, 8 runs (110 to 111 atoms): 109 to 335 s each on 8 vCPUs (AMD EPYC 9755, Intel Xeon).", "single points in r²SCAN, then r²SCAN+rVV10, then PBEsol, with the search for lower states, in our DFT code, 6 runs (111 atoms): 65 to 149 s each on 8 vCPUs (AMD EPYC, AMD EPYC 9755).", "single points in HSE06, then DD-PBE0, with the search for lower states, in our DFT code, 6 runs (111 atoms): 14 to 23 s each on one H100.", "relaxations of the film with the guest taken out, in r²SCAN at the searches' cutoff, in our DFT code, 2 runs (110 atoms): 225 to 302 s each on 4 vCPUs (AMD EPYC 9755).", "searches for saddles and their ends with a learned potential, and not DFT, 2 runs (111 atoms): 528 to 766 s each on one shared H100.", "saddles from proposed paths, in r²SCAN at the searches' cutoff, in our DFT code (111 atoms): 2,305 s on 8 vCPUs (AMD EPYC 9755)."]}